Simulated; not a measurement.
{"formula": "KMgP3O9", "space_group": "P-6c2", "property": "point defect", "of": {"defect": "K on Mg's site"}, "method": {"name": "HSE06 supercell at one k-point, with the atoms held where r²SCAN left them after a search in PBEsol, and corrected for its size", "program": "VASP 6.6.1, with our DFT code for the band gap and the permittivities, and pydefect 0.10.1 for the correction", "known_error": "This sort of defect wasn't checked systematically, but donors' levels deeper than 0.1 eV were 0.3 eV from measured ones on average, and anion vacancies' 0.5 eV; it binds localised holes less deeply than our study in r²SCAN, by up to 2 eV in the widest gaps."}, "notes": ["Charges from +1 to −1 were calculated, in a supercell of 84 atoms whose images lie 9.8 Å apart. There, at one mean-value k-point, away from Γ, VASP relaxed eleven defect structures with PBEsol, and then, with r²SCAN, the best at each charge that the defect held. A relaxation stops, often at its first step in the second functional, once it is predicted to gain under 4 meV more in the first or 8 meV in the second, and that gain is counted. One that runs out of steps may have up to 50 meV left. The size correction (after Kumagai and Oba) uses a static permittivity of 4.9 to 5.3 by axis.", "Only the nearest neighbours are listed, so longer bonds may be left out.", "The remaining notes are on the crystal's structure and ground state.", "A real form can lie above another if it is made at high pressure or temperature. DFT can also misrank two forms, as r²SCAN puts rutile above anatase, and hcp Co above bcc.", "The gap in r²SCAN is typically 20 to 30% too narrow, by our tests."], "caution": "Some of these results are doubtful; see the notes after them.", "structure": {"cell": {"a": 6.623, "c": 9.822}, "sites": [["K", "2a", 0, 0, 0], ["Mg", "2c", "1/3", "2/3", 0], ["P", "6k", 0.4416, 0.049, 0.25], ["O", "6k", 0.4275, 0.2839, 0.25], ["O", "12l", 0.0741, 0.4115, 0.12]], "relaxed_in": "r²SCAN", "starting_structure": "a measured one from the Crystallography Open Database"}, "values": {"host_band_gap_eV": 7.01, "stable_charges": [0, -1], "further_charges_may_be_stable": true, "transition_levels": [{"charges": "0/-1", "above_valence_band_eV": null, "below_conduction_band_eV": null}]}, "ground_state": {"method": "r²SCAN", "program": "our DFT code", "energy_above_hull_meV_per_atom": 6, "magnetic_order": "none"}, "notes_on_the_results": {"notes": ["VASP then ran HSE06 on two of the defect's structures and on the perfect cell, with the atoms held. Those are the states that were stable in r²SCAN or might become so, and the hybrid hasn't tested any other charge. The valence-band top is the perfect cell's highest level, moved by r²SCAN's step from its k-point to the true top, and the gap of 7.0 eV is HSE06's by our DFT code.", "As the Fermi level rises through the gap, the defect's charge goes from 0 to −1. (0/−1) isn't settled: at a charge of 0, the study in r²SCAN, with self-interaction taken out, traps its hole, and the hybrid binds it less than that study does, and by under 0.6 eV if at all, on a structure from that study. It isn't known whether the defect can turn positive.", "Counting from the valence-band top, the study from r²SCAN's energies, in the same gap, has (0/−1) at 1.71 eV. That study's energy at a charge of 0 isn't plain r²SCAN's, whose self-interaction tends to spread a carrier. The trapped hole's energy is taken from its orbital, as calculated in the same structure without that carrier.", "At a charge of −1, it has 6 O at 2.54 to 2.58 Å, where Mg had 6 O at 2.07 Å.", "With self-interaction taken out, the study in r²SCAN traps a hole 1.71 eV from the valence-band top, at a charge of 0. Methods can differ by half an eV or more on such a carrier, even on one structure.", "These further numbers aren't settled. A state at a charge of 0 isn't counted, since a carrier is bound less than in r²SCAN with its self-interaction taken out. If it is counted, then by HSE06's own states, at 0 and −1, (0/−1) lies 0.49 eV above the valence-band top.", "No starting structure put a second hole into the first one's distortion, so a state with two may lie lower than any here, which would deepen its level or add one.", "HSE06 often makes so wide a gap too narrow, by a few tenths of an eV or, in the widest, by over 2 eV, so levels may lie further from one edge or both than is given, and one just inside the true gap may be missed.", "The remaining notes are on the crystal's structure and ground state.", "The crystal lies 6 meV per atom above another structure of this formula, one from our own calculations in space group R3."]}, "run_times": {"this_property": ["Our DFT code, r²SCAN single point (28 atoms, 48 k-points): 18 s on 4 vCPUs (AMD EPYC).", "Our DFT code, HSE06 single point with band energies (28 atoms, 18 k-points, bands at 1 k-point): 48 s on 16 vCPUs (AMD EPYC).", "Our DFT code, r²SCAN single point with band energies (28 atoms, 75 k-points, bands at 4 k-points): 18 s on 4 vCPUs (AMD EPYC).", "Our DFT code, r²SCAN DFPT Γ-point phonons, permittivity and Born charges with their ground state (28 atoms, 48 k-points, further k-points of its own for the field's response): 70 s on 16 vCPUs (AMD EPYC).", "pydefect, finite-size charge corrections, 17 runs: 2 to 3 s each on 4 vCPUs, summing to 36 s.", "Its runs, timed or not, include those on the perfect crystal, and the semilocal search for the defect's structures."]}}